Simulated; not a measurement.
{"formula": "K8At5Br3", "space_group": "R-3m", "property": "point defect", "of": {"defect": "O on Br's site"}, "method": {"name": "HSE06 supercell at one k-point, with the atoms held where r²SCAN+rVV10 left them after a search in PBEsol, and corrected for its size", "program": "VASP 6.6.1, with our DFT code for the band gap and the permittivities, and pydefect 0.10.1 for the correction", "known_error": "Only two deep acceptors' levels were checked, which were 0.06 and 0.13 eV deeper than measured."}, "notes": ["Charges from +1 to −1 were calculated, in a supercell of 48 atoms whose images lie 9.8 Å apart. There, at one mean-value k-point, away from Γ, VASP relaxed twelve defect structures with PBEsol, and then, with r²SCAN+rVV10, the best at each charge that the defect held. A relaxation stops, often at its first step in the second functional, once it is predicted to gain under 4 meV more in the first or 8 meV in the second, and that gain is counted. One that runs out of steps may have up to 50 meV left. The size correction (after Kumagai and Oba) uses a static permittivity of 5.1.", "The remaining notes are on the crystal's structure and ground state.", "Nearly all the compounds of At from which the hull is built are copies of like elements' compounds, so a missing competing phase is likelier than usual.", "Spin–orbit coupling, left out unless a result names it, is strong in At. In our r²SCAN tests it raised four astatides' formation energies by 0.2 eV per At atom, lowered KAtF₄'s by as much, and narrowed the astatides' gaps by up to 0.9 eV.", "The gap in r²SCAN+rVV10 is typically 20 to 30% too narrow, by our tests.", "With spin–orbit coupling a gap in r²SCAN+rVV10 is usually too narrow, so it needn't be nearer the real one than the gap without."], "caution": "Some of these results are doubtful; see the notes after them.", "structure": {"cell": {"a": 9.811, "c": 24.129}, "sites": [["K", "6c", 0, 0, 0.2579], ["K", "18h", 0.1609, 0.8391, 0.5891], ["At", "3a", 0, 0, 0], ["At", "3b", 0, 0, 0.5], ["At", "9d", 0.5, 0, 0.5], ["Br", "9e", 0.5, 0, 0]], "relaxed_in": "r²SCAN+rVV10", "starting_structure": "a guess, made by putting other elements into another crystal's structure, with its cell estimated from like compounds, by learned potentials and a fit to DFT's volumes"}, "values": {"host_band_gap_eV": 4.01, "stable_charges": [1, 0, -1], "transition_levels": [{"charges": "+1/0", "above_valence_band_eV": 1.09, "below_conduction_band_eV": 2.92}, {"charges": "0/-1", "above_valence_band_eV": 1.91, "below_conduction_band_eV": 2.1}]}, "ground_state": {"method": "r²SCAN+rVV10", "program": "our DFT code", "energy_above_hull_meV_per_atom": 15, "magnetic_order": "none"}, "notes_on_the_results": {"notes": ["VASP then ran HSE06 on three of the defect's structures and on the perfect cell, with the atoms held. Those are the states that were stable in r²SCAN or might become so, and the hybrid hasn't tested any other charge. The valence-band top is the perfect cell's highest level, moved by r²SCAN's step from its k-point to the true top, and the gap of 4.0 eV is HSE06's by our DFT code. These values leave out spin–orbit coupling, which narrows the ground state's gap by 0.81 eV.", "As the Fermi level rises through the gap, the defect's charge goes from +1 to 0, then −1. (+1/0) lies 1.09 eV above the valence-band top and 2.92 eV below the conduction-band bottom. (0/−1) lies 1.91 eV above the valence-band top and 2.10 eV below the conduction-band bottom.", "Counting from the valence-band top, the study from r²SCAN+rVV10's energies, in the same gap, has (+1/0) at 0.81 eV; (0/−1) at 1.72 eV.", "At a charge of −1, it has 6 K at 2.72 to 2.84 Å, where Br had 6 K at 3.36 Å. At a charge of 0, with one unpaired electron and 86% of the atoms' spin on one O, it has 4 K at 2.59 to 2.84 Å and 1 At at 3.14 Å, where Br had 6 K at 3.36 Å (of which 3 K are now 5.39 to 5.64 Å away), and lies 2.7 Å off the site. At a charge of +1, it has 1 Br at 1.83 Å and 2 K at 2.68 Å, where Br had 6 K at 3.36 Å (of which 4 K are now 4.49 to 5.51 Å away), and lies 3.9 Å off the site.", "At a charge of +1 at least one starting structure didn't settle, or rearranged the whole cell, and is left out.", "At a charge of 0 and +1 it has moved so far that it is really an interstitial beside a vacancy. Only the nearest neighbours are listed, so longer bonds may be left out.", "HSE06 often makes so wide a gap too narrow, by a few tenths of an eV or, in the widest, by over 2 eV, so levels may lie further from one edge or both than is given, and one just inside the true gap may be missed."]}, "run_times": {"this_property": ["Our DFT code, r²SCAN single point, 2 runs (16 atoms): 23 s (16 k-points) and 52 s (4×4×4 k-mesh) on 4 vCPUs (Intel Xeon).", "Our DFT code, r²SCAN single point with band energies (16 atoms, 16 k-points, bands at 26 k-points): 18 s on 16 vCPUs (Intel Xeon).", "Our DFT code, r²SCAN single point with band energies, 2 runs (16 atoms): 22 s (16 k-points, bands at 3 k-points) and 43 s (3×3×3 k-mesh, bands at 4 k-points) on 4 vCPUs (Intel Xeon).", "Our DFT code, HSE06 single point (16 atoms, 2×2×2 k-mesh): 39 s on 16 vCPUs (AMD EPYC).", "Our DFT code, r²SCAN DFPT Γ-point phonons, permittivity and Born charges with their ground state (16 atoms, 16 k-points, 144-point k-mesh for the field's response in a reduced basis): 12 min on 16 vCPUs (Intel Xeon).", "pydefect, finite-size charge corrections, 12 runs: 2 to 3 s each on 4 vCPUs, summing to 29 s.", "Its runs, timed or not, include those on the perfect crystal, and the semilocal search for the defect's structures."]}}